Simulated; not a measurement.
{"formula": "Y2MgZn4", "space_group": "C2/m", "property": "surface energy and work function", "of": {"face": "(0 0 1)", "terminations": ["Mg, with Y at 1.47 Å beneath it as cut", "Y, with Zn at 0.12 Å beneath it as cut"]}, "method": {"name": "r²SCAN on a slab", "program": "dft", "known_error": "In our r²SCAN tests, work functions were 0.2 eV too low on average and up to 0.7 (37 faces of 16 crystals), and five elements' mean surface energies within 21% of measurement; compounds' are untested."}, "notes": ["The surface stress is rough: in our test on one face of a metal, it went from 0.8 to 1.9 N/m with the mesh and the thickness.", "The cut breaks 13.2 Mg–Zn (2.65 to 2.95 Å), 13.2 Y–Mg (3.33 to 3.45 Å) and 8.8 Y–Zn (3.20 Å) bonds per nm², for the two new faces together.", "The slab's two sides differ, so its energy and stress are their means, and any pair of numbers is in the order of the terminations.", "The slab is bare and stoichiometric. A learned potential (PET-OMat) chose its cut and starting positions, from which r²SCAN relaxed it, with its middle held. A reconstruction may have been missed, and no other thickness was tried."], "values": {"mean_surface_energy_J_per_m2": 1.06, "work_function_eV": [3.52, 3.15], "mean_tensile_surface_stress_averaged_over_directions_N_per_m": 0.9, "outer_atoms_move_out_from_slab_middle_A": [{"Mg": 0.06}, {"Y": -0.1}]}, "structure": {"cell": {"a": 10.209, "b": 4.464, "c": 6.404, "beta": 107.26}, "sites": [["Y", "4i", 0.35, 0, 0.241], ["Mg", "2a", 0, 0, 0], ["Zn", "4i", 0.1011, 0, 0.4313], ["Zn", "4i", 0.3449, 0, 0.7396]], "relaxed_in": "r²SCAN", "starting_structure": "a calculated one from the Alexandria database", "slab": {"atoms": 21, "thickness_A": 18.3, "surface_cell": {"a": 4.46, "b": 5.57, "gamma": 113.6}}}, "ground_state": {"method": "r²SCAN", "program": "dft", "energy_above_hull_meV_per_atom": 35, "magnetic_order": "none"}, "notes_on_the_results": {"notes": ["Another cut of this face gives 1.05 J/m²."]}, "run_times": {"this_property": ["The learned potential PET-OMat, first guess at the structure, which DFT may not use (7 atoms): 7 s on 4 vCPUs (AMD EPYC).", "The learned potential PET-OMat, screening and relaxations of candidate slabs, 3 runs (at most 112 atoms): from 21 s (1 face) to 2.0 min (15 faces) on 16 vCPUs, summing to 2.8 min.", "r²SCAN relaxation in a fixed cell, 5 runs (cell with vacuum): from 36 s (21 atoms, 81 k-points, 4 steps) to 1.9 min (42 atoms, 30 k-points, 5 steps) on 16 vCPUs (Intel Xeon), summing to 6.0 min.", "r²SCAN single point, 10 runs: from 13 s (7 atoms, 1,620 k-points) to 1.9 min (42 atoms, 63 k-points, cell with vacuum) on 16 vCPUs, summing to 8.7 min.", "Together these used 4.7 vCPU-hours.", "These runs were for 5 cuts of its faces together."]}}